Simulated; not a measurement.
{"material": "amorphous LaYO₃ on GaN", "family": "amorphous insulators on GaN and silicon carbide", "design": {"channel": "GaN", "host": "Y", "guest": "La", "share": 0.5, "nitrogen": 0}, "what": "one periodic stack of amorphous LaYO₃ and GaN(0001), with two interfaces", "formula": "Ga120La20Y20H18N120O69", "method": "Quenched from the melt with the learned potential PET-MAD, and partly relaxed in r²SCAN with the channel's inner planes held. The barriers use this stack's line-up, HSE06 edges for the channel, and dielectric-dependent PBE0 edges for the vibrating glass. The channel is two mirrored halves, whose backs are capped with hydrogen and face each other across a gap.", "check_against_measurements": {"summary": "Barriers for holes were compared with 18 photoemission values from three groups, mostly of simple oxides on GaN. A change of insulator within one group's values was 0.63 eV off, against 1.03 eV for predicting no change, but among the metal oxides alone it was hardly better than predicting no change. Barriers for electrons failed the same check (1.6 eV off, no better than no change), and oxynitrides, the interface's own dipole and the other properties are unchecked.", "properties": {"barrier for holes": {"bar": "missed, with an error in a change of 0.63 eV, where 0.5 was allowed and predicting no change gives 1.03", "least_change_taken_as_resolved": "0.65 eV"}}, "failed": {"barrier for electrons": "an error in a change of 1.63 eV, against a bar of 0.50 and 1.60 for predicting no change"}}, "caveats": ["The hybrid's gaps of these glasses can miss those of real films by about 2 eV either way. Silica's is 9.9 eV against a measured 8.9 (Afanas'ev and Stesmans, 2000), and MgO's barriers on GaN are 2.3 eV for holes and 0.1 for electrons, against a measured 1.2 and 2.8 (Supardan and colleagues, 2019)."], "caution": "Some of these results are doubtful; see the notes after them.", "against_photoemission": "This very pair wasn't compared. In the check's La₂O₃ on GaN, the barrier for holes is 0.97 eV below one group's measured value. This design may miss by another amount.", "quench_ps": 13.8, "barriers_ev": {"electrons": 1.065, "holes": 1.167}, "r2scan_gap_at_one_k_point_ev": 2.27, "largest_force_left_ev_angstrom": 0.078, "structure_from_learned_potential": {"lattice_angstrom": [[9.567, 5.524, 0.0], [-9.567, 5.524, 0.0], [0.0, 0.0, 46.563]], "sites_fractional": [["Ga", 0.0003, 0.5016, 0.6041], ["Ga", 0.1685, 0.8348, 0.5938], ["Ga", 0.0041, 0.004, 0.6026], ["Ga", 0.176, 0.3324, 0.6039], ["Ga", 0.3382, 0.6649, 0.6061], ["Ga", 0.3348, 0.165, 0.6042], ["Ga", 0.5166, 0.4997, 0.6015], ["Ga", 0.6663, 0.8388, 0.6041], ["Ga", 0.493, 0.9915, 0.602], ["Ga", 0.6618, 0.3202, 0.6029], ["Ga", 0.8376, 0.6714, 0.6024], ["Ga", 0.8411, 0.1671, 0.6017], ["N", 0.1704, 0.6662, 0.5901], ["N", 0.3346, 0.0012, 0.5871], ["N", 0.1701, 0.1673, 0.5885], ["N", 0.3428, 0.5011, 0.5906], ["N", 0.4972, 0.8276, 0.5889], ["N", 0.501, 0.3268, 0.5882], ["N", 0.6738, 0.675, 0.5887], ["N", 0.8359, 0.9991, 0.5884], ["N", 0.6667, 0.1569, 0.5887], ["N", 0.8309, 0.4975, 0.5901], ["N", 0.0025, 0.836, 0.5876], ["N", 0.0089, 0.3389, 0.5897], ["Ga", 0.1676, 0.6641, 0.5466], ["Ga", 0.3357, 0.0028, 0.5455], ["Ga", 0.1673, 0.1671, 0.5471], ["Ga", 0.3346, 0.5002, 0.5479], ["Ga", 0.4998, 0.832, 0.5472], ["Ga", 0.5, 0.3322, 0.5468], ["Ga", 0.6674, 0.6685, 0.547], ["Ga", 0.833, 0.9993, 0.5469], ["Ga", 0.6668, 0.1654, 0.5469], ["Ga", 0.8326, 0.4993, 0.5476], ["Ga", 0.9982, 0.8339, 0.5456], ["Ga", 0.0016, 0.3339, 0.5474], ["N", 0.0, 0.5, 0.5331], ["N", 0.1667, 0.8333, 0.5331], ["N", 0.0, 0.0, 0.5331], ["N", 0.1667, 0.3333, 0.5331], ["N", 0.3333, 0.6667, 0.5331], ["N", 0.3333, 0.1667, 0.5331], ["N", 0.5, 0.5, 0.5331], ["N", 0.6667, 0.8333, 0.5331], ["N", 0.5, 0.0, 0.5331], ["N", 0.6667, 0.3333, 0.5331], ["N", 0.8333, 0.6667, 0.5331], ["N", 0.8333, 0.1667, 0.5331], ["Ga", 0.0, 0.5, 0.491], ["Ga", 0.1667, 0.8333, 0.491], ["Ga", 0.0, 0.0, 0.491], ["Ga", 0.1667, 0.3333, 0.491], ["Ga", 0.3333, 0.6667, 0.491], ["Ga", 0.3333, 0.1667, 0.491], ["Ga", 0.5, 0.5, 0.491], ["Ga", 0.6667, 0.8333, 0.491], ["Ga", 0.5, 0.0, 0.491], ["Ga", 0.6667, 0.3333, 0.491], ["Ga", 0.8333, 0.6667, 0.491], ["Ga", 0.8333, 0.1667, 0.491], ["N", 0.1667, 0.6667, 0.4773], ["N", 0.3333, 1.0, 0.4773], ["N", 0.1667, 0.1667, 0.4773], ["N", 0.3333, 0.5, 0.4773], ["N", 0.5, 0.8333, 0.4773], ["N", 0.5, 0.3333, 0.4773], ["N", 0.6667, 0.6667, 0.4773], ["N", 0.8333, 1.0, 0.4773], ["N", 0.6667, 0.1667, 0.4773], ["N", 0.8333, 0.5, 0.4773], ["N", 0.0, 0.8333, 0.4773], ["N", 1.0, 0.3333, 0.4773], ["Ga", 0.1667, 0.6667, 0.4352], ["Ga", 0.3333, 1.0, 0.4352], ["Ga", 0.1667, 0.1667, 0.4352], ["Ga", 0.3333, 0.5, 0.4352], ["Ga", 0.5, 0.8333, 0.4352], ["Ga", 0.5, 0.3333, 0.4352], ["Ga", 0.6667, 0.6667, 0.4352], ["Ga", 0.8333, 1.0, 0.4352], ["Ga", 0.6667, 0.1667, 0.4352], ["Ga", 0.8333, 0.5, 0.4352], ["Ga", 0.0, 0.8333, 0.4352], ["Ga", 1.0, 0.3333, 0.4352], ["N", 0.0, 0.5, 0.4215], ["N", 0.1667, 0.8333, 0.4215], ["N", 0.0, 0.0, 0.4215], ["N", 0.1667, 0.3333, 0.4215], ["N", 0.3333, 0.6667, 0.4215], ["N", 0.3333, 0.1667, 0.4215], ["N", 0.5, 0.5, 0.4215], ["N", 0.6667, 0.8333, 0.4215], ["N", 0.5, 0.0, 0.4215], ["N", 0.6667, 0.3333, 0.4215], ["N", 0.8333, 0.6667, 0.4215], ["N", 0.8333, 0.1667, 0.4215], ["Ga", 0.0, 0.5, 0.3795], ["Ga", 0.1667, 0.8333, 0.3795], ["Ga", 0.0, 0.0, 0.3795], ["Ga", 0.1667, 0.3333, 0.3795], ["Ga", 0.3333, 0.6667, 0.3795], ["Ga", 0.3333, 0.1667, 0.3795], ["Ga", 0.5, 0.5, 0.3795], ["Ga", 0.6667, 0.8333, 0.3795], ["Ga", 0.5, 0.0, 0.3795], ["Ga", 0.6667, 0.3333, 0.3795], ["Ga", 0.8333, 0.6667, 0.3795], ["Ga", 0.8333, 0.1667, 0.3795], ["N", 0.1667, 0.6667, 0.3657], ["N", 0.3333, 1.0, 0.3657], ["N", 0.1667, 0.1667, 0.3657], ["N", 0.3333, 0.5, 0.3657], ["N", 0.5, 0.8333, 0.3657], ["N", 0.5, 0.3333, 0.3657], ["N", 0.6667, 0.6667, 0.3657], ["N", 0.8333, 1.0, 0.3657], ["N", 0.6667, 0.1667, 0.3657], ["N", 0.8333, 0.5, 0.3657], ["N", 0.0, 0.8333, 0.3657], ["N", 1.0, 0.3333, 0.3657], ["H", 0.3333, 1.0, 0.3438], ["H", 0.1667, 0.1667, 0.3438], ["H", 0.3333, 0.5, 0.3438], ["H", 0.5, 0.8333, 0.3438], ["H", 0.6667, 0.6667, 0.3438], ["H", 0.6667, 0.1667, 0.3438], ["H", 0.8333, 0.5, 0.3438], ["H", 0.0, 0.8333, 0.3438], ["H", 1.0, 0.3333, 0.3438], ["Ga", 0.0094, 0.5009, 0.0008], ["Ga", 0.1734, 0.8394, 0.9977], ["Ga", 0.9994, 0.9938, 0.9973], ["Ga", 0.1538, 0.316, 0.0017], ["Ga", 0.3304, 0.6634, 0.9971], ["Ga", 0.336, 0.1718, 0.9994], ["Ga", 0.4923, 0.5017, 0.9988], ["Ga", 0.6727, 0.8323, 0.9976], ["Ga", 0.4978, 0.9937, 0.0114], ["Ga", 0.659, 0.3345, 0.0029], ["Ga", 0.8346, 0.6569, 0.9991], ["Ga", 0.8269, 0.1722, 0.001], ["N", 0.1715, 0.6727, 0.0132], ["N", 0.335, 0.004, 0.0147], ["N", 0.1648, 0.1552, 0.0143], ["N", 0.3224, 0.4945, 0.0131], ["N", 0.5012, 0.8268, 0.013], ["N", 0.4947, 0.3384, 0.015], ["N", 0.6675, 0.664, 0.0124], ["N", 0.8349, 0.0038, 0.012], ["N", 0.6603, 0.1663, 0.0162], ["N", 0.836, 0.4929, 0.0145], ["N", 0.0005, 0.8283, 0.0124], ["N", 0.9958, 0.3303, 0.0153], ["Ga", 0.1678, 0.668, 0.0551], ["Ga", 0.33, 0.0006, 0.0569], ["Ga", 0.166, 0.1645, 0.0557], ["Ga", 0.3319, 0.4991, 0.0551], ["Ga", 0.5002, 0.8282, 0.0564], ["Ga", 0.4984, 0.3342, 0.0562], ["Ga", 0.667, 0.6656, 0.0548], ["Ga", 0.8344, 0.0005, 0.0546], ["Ga", 0.6688, 0.1692, 0.0579], ["Ga", 0.8347, 0.5001, 0.056], ["Ga", 0.0, 0.8329, 0.0547], ["Ga", 0.9999, 0.3335, 0.0565], ["N", 0.0, 0.5, 0.0695], ["N", 0.1667, 0.8333, 0.0695], ["N", 0.0, 0.0, 0.0695], ["N", 0.1667, 0.3333, 0.0695], ["N", 0.3333, 0.6667, 0.0695], ["N", 0.3333, 0.1667, 0.0695], ["N", 0.5, 0.5, 0.0695], ["N", 0.6667, 0.8333, 0.0695], ["N", 0.5, 0.0, 0.0695], ["N", 0.6667, 0.3333, 0.0695], ["N", 0.8333, 0.6667, 0.0695], ["N", 0.8333, 0.1667, 0.0695], ["Ga", 0.0, 0.5, 0.1116], ["Ga", 0.1667, 0.8333, 0.1116], ["Ga", 0.0, 0.0, 0.1116], ["Ga", 0.1667, 0.3333, 0.1116], ["Ga", 0.3333, 0.6667, 0.1116], ["Ga", 0.3333, 0.1667, 0.1116], ["Ga", 0.5, 0.5, 0.1116], ["Ga", 0.6667, 0.8333, 0.1116], ["Ga", 0.5, 0.0, 0.1116], ["Ga", 0.6667, 0.3333, 0.1116], ["Ga", 0.8333, 0.6667, 0.1116], ["Ga", 0.8333, 0.1667, 0.1116], ["N", 0.1667, 0.6667, 0.1253], ["N", 0.3333, 1.0, 0.1253], ["N", 0.1667, 0.1667, 0.1253], ["N", 0.3333, 0.5, 0.1253], ["N", 0.5, 0.8333, 0.1253], ["N", 0.5, 0.3333, 0.1253], ["N", 0.6667, 0.6667, 0.1253], ["N", 0.8333, 1.0, 0.1253], ["N", 0.6667, 0.1667, 0.1253], ["N", 0.8333, 0.5, 0.1253], ["N", 0.0, 0.8333, 0.1253], ["N", 1.0, 0.3333, 0.1253], ["Ga", 0.1667, 0.6667, 0.1673], ["Ga", 0.3333, 1.0, 0.1673], ["Ga", 0.1667, 0.1667, 0.1673], ["Ga", 0.3333, 0.5, 0.1673], ["Ga", 0.5, 0.8333, 0.1673], ["Ga", 0.5, 0.3333, 0.1673], ["Ga", 0.6667, 0.6667, 0.1673], ["Ga", 0.8333, 1.0, 0.1673], ["Ga", 0.6667, 0.1667, 0.1673], ["Ga", 0.8333, 0.5, 0.1673], ["Ga", 0.0, 0.8333, 0.1673], ["Ga", 1.0, 0.3333, 0.1673], ["N", 0.0, 0.5, 0.1811], ["N", 0.1667, 0.8333, 0.1811], ["N", 0.0, 0.0, 0.1811], ["N", 0.1667, 0.3333, 0.1811], ["N", 0.3333, 0.6667, 0.1811], ["N", 0.3333, 0.1667, 0.1811], ["N", 0.5, 0.5, 0.1811], ["N", 0.6667, 0.8333, 0.1811], ["N", 0.5, 0.0, 0.1811], ["N", 0.6667, 0.3333, 0.1811], ["N", 0.8333, 0.6667, 0.1811], ["N", 0.8333, 0.1667, 0.1811], ["Ga", 0.0, 0.5, 0.2231], ["Ga", 0.1667, 0.8333, 0.2231], ["Ga", 0.0, 0.0, 0.2231], ["Ga", 0.1667, 0.3333, 0.2231], ["Ga", 0.3333, 0.6667, 0.2231], ["Ga", 0.3333, 0.1667, 0.2231], ["Ga", 0.5, 0.5, 0.2231], ["Ga", 0.6667, 0.8333, 0.2231], ["Ga", 0.5, 0.0, 0.2231], ["Ga", 0.6667, 0.3333, 0.2231], ["Ga", 0.8333, 0.6667, 0.2231], ["Ga", 0.8333, 0.1667, 0.2231], ["N", 0.1667, 0.6667, 0.2369], ["N", 0.3333, 1.0, 0.2369], ["N", 0.1667, 0.1667, 0.2369], ["N", 0.3333, 0.5, 0.2369], ["N", 0.5, 0.8333, 0.2369], ["N", 0.5, 0.3333, 0.2369], ["N", 0.6667, 0.6667, 0.2369], ["N", 0.8333, 1.0, 0.2369], ["N", 0.6667, 0.1667, 0.2369], ["N", 0.8333, 0.5, 0.2369], ["N", 0.0, 0.8333, 0.2369], ["N", 1.0, 0.3333, 0.2369], ["H", 0.3333, 1.0, 0.2588], ["H", 0.1667, 0.1667, 0.2588], ["H", 0.3333, 0.5, 0.2588], ["H", 0.5, 0.8333, 0.2588], ["H", 0.6667, 0.6667, 0.2588], ["H", 0.6667, 0.1667, 0.2588], ["H", 0.8333, 0.5, 0.2588], ["H", 0.0, 0.8333, 0.2588], ["H", 1.0, 0.3333, 0.2588], ["O", 0.4473, 0.3713, 0.7662], ["O", 0.6883, 0.8406, 0.9586], ["La", 0.3616, 0.1204, 0.7362], ["La", 0.6549, 0.0869, 0.665], ["O", 0.5057, 0.11, 0.7775], ["La", 0.1338, 0.3019, 0.8689], ["O", 0.6405, 0.3044, 0.9076], ["Y", 0.608, 0.3247, 0.797], ["O", 0.8398, 0.9188, 0.9003], ["O", 0.7566, 0.1456, 0.8654], ["O", 0.9697, 0.9404, 0.7008], ["Y", 0.9996, 0.3651, 0.7976], ["O", 0.4638, 0.923, 0.7041], ["O", 0.1295, 0.6554, 0.7154], ["O", 0.3275, 0.6498, 0.6462], ["O", 0.3032, 0.8407, 0.8475], ["O", 0.5709, 0.5033, 0.6394], ["O", 0.6642, 0.8651, 0.6437], ["O", 0.0418, 0.4966, 0.9614], ["La", 0.3348, 0.4073, 0.8048], ["O", 0.8506, 0.5886, 0.7149], ["O", 0.3564, 0.1804, 0.9598], ["O", 0.3052, 0.3103, 0.9108], ["O", 0.7825, 0.7996, 0.8289], ["O", 0.0125, 0.1781, 0.8198], ["La", 0.6623, 0.0978, 0.747], ["O", 0.2795, 0.5994, 0.8986], ["La", 0.4012, 0.2311, 0.8639], ["La", 0.5272, 0.7368, 0.9222], ["Y", 0.5293, 0.0027, 0.8727], ["O", 0.5076, 0.131, 0.8382], ["O", 0.6207, 0.588, 0.902], ["O", 0.5846, 0.9693, 0.9177], ["La", 0.7995, 0.3996, 0.8666], ["O", 0.8444, 0.325, 0.6928], ["O", 0.8933, 0.9161, 0.7657], ["O", 0.9985, 0.5115, 0.6439], ["La", 0.0352, 0.8121, 0.7292], ["Y", 0.3364, 0.9849, 0.8074], ["O", 0.3714, 0.4432, 0.8557], ["O", 0.4018, 0.3256, 0.7052], ["Y", 0.9181, 0.6379, 0.805], ["Y", 0.1064, 0.8514, 0.8602], ["O", 0.2044, 0.4515, 0.7711], ["La", 0.7848, 0.4887, 0.664], ["La", 0.1803, 0.0601, 0.9265], ["O", 0.0038, 0.0009, 0.6417], ["O", 0.0794, 0.8349, 0.9065], ["La", 0.5073, 0.0868, 0.9435], ["Y", 0.6852, 0.7644, 0.787], ["La", 0.8685, 0.0778, 0.9364], ["Y", 0.2165, 0.426, 0.9375], ["Y", 0.2645, 0.3683, 0.7334], ["Y", 0.5132, 0.3903, 0.9314], ["Y", 0.9487, 0.0816, 0.7297], ["Y", 0.1721, 0.1206, 0.6711], ["La", 0.831, 0.9938, 0.8561], ["O", 0.5538, 0.8033, 0.8675], ["Y", 0.6064, 0.6159, 0.8538], ["O", 0.321, 0.1383, 0.6422], ["La", 0.6241, 0.4993, 0.732], ["O", 0.5699, 0.84, 0.7588], ["O", 0.7786, 0.1891, 0.963], ["O", 0.6859, 0.3301, 0.7465], ["O", 0.0978, 0.2621, 0.7017], ["O", 0.0234, 0.2912, 0.9099], ["O", 0.8635, 0.1751, 0.641], ["O", 0.8963, 0.2365, 0.7565], ["O", 0.4599, 0.5071, 0.9597], ["O", 0.629, 0.3269, 0.9641], ["O", 0.9291, 0.6435, 0.8514], ["La", 0.4137, 0.5084, 0.6665], ["O", 0.1023, 0.2522, 0.9646], ["O", 0.0295, 0.5706, 0.7738], ["O", 0.448, 0.9558, 0.6405], ["O", 0.6472, 0.6692, 0.6954], ["O", 0.3325, 0.6652, 0.9574], ["O", 0.8413, 0.6098, 0.9614], ["O", 0.23, 0.8805, 0.9599], ["O", 0.9853, 0.9597, 0.9579], ["O", 0.6074, 0.4249, 0.8402], ["O", 0.6622, 0.284, 0.6415], ["Y", 0.9159, 0.4458, 0.732], ["O", 0.2453, 0.8963, 0.761], ["La", 0.1567, 0.6914, 0.9282], ["Y", 0.8217, 0.8383, 0.6651], ["O", 0.7472, 0.0098, 0.7081], ["O", 0.8715, 0.6992, 0.6415], ["O", 0.0918, 0.8699, 0.8123], ["O", 0.3835, 0.0564, 0.9003], ["Y", 0.3316, 0.6546, 0.8523], ["La", 0.2674, 0.6879, 0.7538], ["La", 0.2787, 0.8127, 0.6721], ["O", 0.7271, 0.59, 0.78], ["O", 0.1944, 0.3287, 0.6441], ["O", 0.8223, 0.3943, 0.8126], ["O", 0.2258, 0.9744, 0.6998], ["O", 0.3679, 0.5888, 0.718], ["La", 0.8514, 0.7325, 0.9221], ["O", 0.1639, 0.1415, 0.7521], ["Y", 0.073, 0.0461, 0.7955], ["O", 0.9245, 0.5417, 0.9075], ["Y", 0.0181, 0.3439, 0.6649], ["Y", 0.5641, 0.796, 0.7131], ["Y", 0.8303, 0.4032, 0.9426], ["O", 0.4875, 0.6407, 0.8142], ["O", 0.138, 0.0755, 0.869], ["O", 0.3027, 0.1683, 0.8128], ["O", 0.1454, 0.4708, 0.8342]]}, "structure_after_r2scan": {"lattice_angstrom": [[9.567, 5.524, 0.0], [-9.567, 5.524, 0.0], [0.0, 0.0, 46.563]], "sites_fractional": [["Ga", 0.9988, 0.5042, 0.6028], ["Ga", 0.1687, 0.8367, 0.5938], ["Ga", 0.002, 0.0042, 0.6032], ["Ga", 0.1765, 0.3337, 0.6036], ["Ga", 0.3353, 0.667, 0.606], ["Ga", 0.3299, 0.1578, 0.6049], ["Ga", 0.5129, 0.5001, 0.6024], ["Ga", 0.6659, 0.8403, 0.6042], ["Ga", 0.4978, 0.9947, 0.6017], ["Ga", 0.6608, 0.3217, 0.6026], ["Ga", 0.8362, 0.6737, 0.6019], ["Ga", 0.8431, 0.1703, 0.602], ["N", 0.1692, 0.6678, 0.5891], ["N", 0.3369, 0.0009, 0.5868], ["N", 0.1693, 0.1668, 0.5888], ["N", 0.3418, 0.5031, 0.5905], ["N", 0.4969, 0.8286, 0.5888], ["N", 0.4963, 0.325, 0.5892], ["N", 0.6711, 0.6747, 0.5888], ["N", 0.8355, 0.0012, 0.5885], ["N", 0.6695, 0.1607, 0.5886], ["N", 0.8283, 0.4991, 0.5895], ["N", 0.0026, 0.838, 0.5877], ["N", 0.01, 0.3412, 0.5894], ["Ga", 0.1677, 0.6647, 0.5464], ["Ga", 0.3361, 0.0029, 0.5455], ["Ga", 0.1673, 0.167, 0.5473], ["Ga", 0.3346, 0.5006, 0.548], ["Ga", 0.4997, 0.832, 0.5473], ["Ga", 0.4989, 0.3318, 0.5474], ["Ga", 0.6668, 0.6684, 0.5472], ["Ga", 0.833, 0.9997, 0.5471], ["Ga", 0.6674, 0.1658, 0.5469], ["Ga", 0.832, 0.4995, 0.5474], ["Ga", 0.9982, 0.8343, 0.5457], ["Ga", 0.0019, 0.3341, 0.5474], ["N", 0.0, 0.5, 0.5331], ["N", 0.1667, 0.8333, 0.5331], ["N", 0.0, 0.0, 0.5331], ["N", 0.1667, 0.3333, 0.5331], ["N", 0.3333, 0.6667, 0.5331], ["N", 0.3333, 0.1667, 0.5331], ["N", 0.5, 0.5, 0.5331], ["N", 0.6667, 0.8333, 0.5331], ["N", 0.5, 0.0, 0.5331], ["N", 0.6667, 0.3333, 0.5331], ["N", 0.8333, 0.6667, 0.5331], ["N", 0.8333, 0.1667, 0.5331], ["Ga", 0.0, 0.5, 0.491], ["Ga", 0.1667, 0.8333, 0.491], ["Ga", 0.0, 0.0, 0.491], ["Ga", 0.1667, 0.3333, 0.491], ["Ga", 0.3333, 0.6667, 0.491], ["Ga", 0.3333, 0.1667, 0.491], ["Ga", 0.5, 0.5, 0.491], ["Ga", 0.6667, 0.8333, 0.491], ["Ga", 0.5, 0.0, 0.491], ["Ga", 0.6667, 0.3333, 0.491], ["Ga", 0.8333, 0.6667, 0.491], ["Ga", 0.8333, 0.1667, 0.491], ["N", 0.1667, 0.6667, 0.4773], ["N", 0.3333, 1.0, 0.4773], ["N", 0.1667, 0.1667, 0.4773], ["N", 0.3333, 0.5, 0.4773], ["N", 0.5, 0.8333, 0.4773], ["N", 0.5, 0.3333, 0.4773], ["N", 0.6667, 0.6667, 0.4773], ["N", 0.8333, 1.0, 0.4773], ["N", 0.6667, 0.1667, 0.4773], ["N", 0.8333, 0.5, 0.4773], ["N", 0.0, 0.8333, 0.4773], ["N", 1.0, 0.3333, 0.4773], ["Ga", 0.1667, 0.6667, 0.4352], ["Ga", 0.3333, 1.0, 0.4352], ["Ga", 0.1667, 0.1667, 0.4352], ["Ga", 0.3333, 0.5, 0.4352], ["Ga", 0.5, 0.8333, 0.4352], ["Ga", 0.5, 0.3333, 0.4352], ["Ga", 0.6667, 0.6667, 0.4352], ["Ga", 0.8333, 1.0, 0.4352], ["Ga", 0.6667, 0.1667, 0.4352], ["Ga", 0.8333, 0.5, 0.4352], ["Ga", 0.0, 0.8333, 0.4352], ["Ga", 1.0, 0.3333, 0.4352], ["N", 0.0, 0.5, 0.4215], ["N", 0.1667, 0.8333, 0.4215], ["N", 0.0, 0.0, 0.4215], ["N", 0.1667, 0.3333, 0.4215], ["N", 0.3333, 0.6667, 0.4215], ["N", 0.3333, 0.1667, 0.4215], ["N", 0.5, 0.5, 0.4215], ["N", 0.6667, 0.8333, 0.4215], ["N", 0.5, 0.0, 0.4215], ["N", 0.6667, 0.3333, 0.4215], ["N", 0.8333, 0.6667, 0.4215], ["N", 0.8333, 0.1667, 0.4215], ["Ga", 0.0, 0.5, 0.3795], ["Ga", 0.1667, 0.8333, 0.3795], ["Ga", 0.0, 0.0, 0.3795], ["Ga", 0.1667, 0.3333, 0.3795], ["Ga", 0.3333, 0.6667, 0.3795], ["Ga", 0.3333, 0.1667, 0.3795], ["Ga", 0.5, 0.5, 0.3795], ["Ga", 0.6667, 0.8333, 0.3795], ["Ga", 0.5, 0.0, 0.3795], ["Ga", 0.6667, 0.3333, 0.3795], ["Ga", 0.8333, 0.6667, 0.3795], ["Ga", 0.8333, 0.1667, 0.3795], ["N", 0.1667, 0.6667, 0.3657], ["N", 0.3333, 1.0, 0.3657], ["N", 0.1667, 0.1667, 0.3657], ["N", 0.3333, 0.5, 0.3657], ["N", 0.5, 0.8333, 0.3657], ["N", 0.5, 0.3333, 0.3657], ["N", 0.6667, 0.6667, 0.3657], ["N", 0.8333, 1.0, 0.3657], ["N", 0.6667, 0.1667, 0.3657], ["N", 0.8333, 0.5, 0.3657], ["N", 0.0, 0.8333, 0.3657], ["N", 1.0, 0.3333, 0.3657], ["H", 0.3333, 1.0, 0.3438], ["H", 0.1667, 0.1667, 0.3438], ["H", 0.3333, 0.5, 0.3438], ["H", 0.5, 0.8333, 0.3438], ["H", 0.6667, 0.6667, 0.3438], ["H", 0.6667, 0.1667, 0.3438], ["H", 0.8333, 0.5, 0.3438], ["H", 0.0, 0.8333, 0.3438], ["H", 1.0, 0.3333, 0.3438], ["Ga", 0.0071, 0.502, 1.0], ["Ga", 0.1736, 0.8419, 0.9978], ["Ga", 0.9976, 0.9944, 0.9974], ["Ga", 0.153, 0.3169, 0.0015], ["Ga", 0.329, 0.6648, 0.997], ["Ga", 0.3344, 0.1747, 0.9995], ["Ga", 0.492, 0.5036, 0.9983], ["Ga", 0.6711, 0.8332, 0.9974], ["Ga", 0.498, 0.9956, 0.0117], ["Ga", 0.6586, 0.3364, 0.0018], ["Ga", 0.8349, 0.6583, 0.9983], ["Ga", 0.8259, 0.1743, 0.0014], ["N", 0.17, 0.6737, 0.013], ["N", 0.3352, 0.0067, 0.0147], ["N", 0.1629, 0.1561, 0.0144], ["N", 0.3218, 0.4957, 0.0129], ["N", 0.5001, 0.8279, 0.013], ["N", 0.4951, 0.3406, 0.0146], ["N", 0.6679, 0.6656, 0.0121], ["N", 0.8333, 0.0049, 0.012], ["N", 0.6595, 0.169, 0.0163], ["N", 0.8347, 0.4942, 0.0141], ["N", 0.0001, 0.8296, 0.0123], ["N", 0.9958, 0.3326, 0.0151], ["Ga", 0.1673, 0.6679, 0.0549], ["Ga", 0.3298, 0.0009, 0.0568], ["Ga", 0.1657, 0.1646, 0.0557], ["Ga", 0.3317, 0.4992, 0.0549], ["Ga", 0.5, 0.8281, 0.0563], ["Ga", 0.4988, 0.3346, 0.0558], ["Ga", 0.6671, 0.6657, 0.0545], ["Ga", 0.8342, 0.0006, 0.0546], ["Ga", 0.6687, 0.1699, 0.0578], ["Ga", 0.8344, 0.5001, 0.0556], ["Ga", 0.9997, 0.8327, 0.0545], ["Ga", 0.0001, 0.3341, 0.0562], ["N", 0.0, 0.5, 0.0695], ["N", 0.1667, 0.8333, 0.0695], ["N", 0.0, 0.0, 0.0695], ["N", 0.1667, 0.3333, 0.0695], ["N", 0.3333, 0.6667, 0.0695], ["N", 0.3333, 0.1667, 0.0695], ["N", 0.5, 0.5, 0.0695], ["N", 0.6667, 0.8333, 0.0695], ["N", 0.5, 0.0, 0.0695], ["N", 0.6667, 0.3333, 0.0695], ["N", 0.8333, 0.6667, 0.0695], ["N", 0.8333, 0.1667, 0.0695], ["Ga", 0.0, 0.5, 0.1116], ["Ga", 0.1667, 0.8333, 0.1116], ["Ga", 0.0, 0.0, 0.1116], ["Ga", 0.1667, 0.3333, 0.1116], ["Ga", 0.3333, 0.6667, 0.1116], ["Ga", 0.3333, 0.1667, 0.1116], ["Ga", 0.5, 0.5, 0.1116], ["Ga", 0.6667, 0.8333, 0.1116], ["Ga", 0.5, 0.0, 0.1116], ["Ga", 0.6667, 0.3333, 0.1116], ["Ga", 0.8333, 0.6667, 0.1116], ["Ga", 0.8333, 0.1667, 0.1116], ["N", 0.1667, 0.6667, 0.1253], ["N", 0.3333, 1.0, 0.1253], ["N", 0.1667, 0.1667, 0.1253], ["N", 0.3333, 0.5, 0.1253], ["N", 0.5, 0.8333, 0.1253], ["N", 0.5, 0.3333, 0.1253], ["N", 0.6667, 0.6667, 0.1253], ["N", 0.8333, 1.0, 0.1253], ["N", 0.6667, 0.1667, 0.1253], ["N", 0.8333, 0.5, 0.1253], ["N", 0.0, 0.8333, 0.1253], ["N", 1.0, 0.3333, 0.1253], ["Ga", 0.1667, 0.6667, 0.1673], ["Ga", 0.3333, 1.0, 0.1673], ["Ga", 0.1667, 0.1667, 0.1673], ["Ga", 0.3333, 0.5, 0.1673], ["Ga", 0.5, 0.8333, 0.1673], ["Ga", 0.5, 0.3333, 0.1673], ["Ga", 0.6667, 0.6667, 0.1673], ["Ga", 0.8333, 1.0, 0.1673], ["Ga", 0.6667, 0.1667, 0.1673], ["Ga", 0.8333, 0.5, 0.1673], ["Ga", 0.0, 0.8333, 0.1673], ["Ga", 1.0, 0.3333, 0.1673], ["N", 0.0, 0.5, 0.1811], ["N", 0.1667, 0.8333, 0.1811], ["N", 0.0, 0.0, 0.1811], ["N", 0.1667, 0.3333, 0.1811], ["N", 0.3333, 0.6667, 0.1811], ["N", 0.3333, 0.1667, 0.1811], ["N", 0.5, 0.5, 0.1811], ["N", 0.6667, 0.8333, 0.1811], ["N", 0.5, 0.0, 0.1811], ["N", 0.6667, 0.3333, 0.1811], ["N", 0.8333, 0.6667, 0.1811], ["N", 0.8333, 0.1667, 0.1811], ["Ga", 0.0, 0.5, 0.2231], ["Ga", 0.1667, 0.8333, 0.2231], ["Ga", 0.0, 0.0, 0.2231], ["Ga", 0.1667, 0.3333, 0.2231], ["Ga", 0.3333, 0.6667, 0.2231], ["Ga", 0.3333, 0.1667, 0.2231], ["Ga", 0.5, 0.5, 0.2231], ["Ga", 0.6667, 0.8333, 0.2231], ["Ga", 0.5, 0.0, 0.2231], ["Ga", 0.6667, 0.3333, 0.2231], ["Ga", 0.8333, 0.6667, 0.2231], ["Ga", 0.8333, 0.1667, 0.2231], ["N", 0.1667, 0.6667, 0.2369], ["N", 0.3333, 1.0, 0.2369], ["N", 0.1667, 0.1667, 0.2369], ["N", 0.3333, 0.5, 0.2369], ["N", 0.5, 0.8333, 0.2369], ["N", 0.5, 0.3333, 0.2369], ["N", 0.6667, 0.6667, 0.2369], ["N", 0.8333, 1.0, 0.2369], ["N", 0.6667, 0.1667, 0.2369], ["N", 0.8333, 0.5, 0.2369], ["N", 0.0, 0.8333, 0.2369], ["N", 1.0, 0.3333, 0.2369], ["H", 0.3333, 1.0, 0.2588], ["H", 0.1667, 0.1667, 0.2588], ["H", 0.3333, 0.5, 0.2588], ["H", 0.5, 0.8333, 0.2588], ["H", 0.6667, 0.6667, 0.2588], ["H", 0.6667, 0.1667, 0.2588], ["H", 0.8333, 0.5, 0.2588], ["H", 0.0, 0.8333, 0.2588], ["H", 1.0, 0.3333, 0.2588], ["O", 0.4511, 0.3886, 0.7679], ["O", 0.6813, 0.8418, 0.9583], ["La", 0.3647, 0.1333, 0.7357], ["La", 0.6673, 0.1067, 0.6664], ["O", 0.494, 0.1116, 0.7786], ["La", 0.12, 0.3429, 0.8697], ["O", 0.6437, 0.3226, 0.9051], ["Y", 0.5841, 0.3205, 0.7986], ["O", 0.8239, 0.9196, 0.9004], ["O", 0.7551, 0.164, 0.8636], ["O", 0.9616, 0.9547, 0.702], ["Y", 0.9976, 0.3954, 0.7978], ["O", 0.4582, 0.9505, 0.7035], ["O", 0.1272, 0.6812, 0.7141], ["O", 0.3165, 0.6545, 0.6458], ["O", 0.2872, 0.8609, 0.8477], ["O", 0.5594, 0.5052, 0.6405], ["O", 0.6663, 0.8725, 0.6433], ["O", 0.037, 0.4982, 0.9607], ["La", 0.3368, 0.4289, 0.8053], ["O", 0.8416, 0.5988, 0.7122], ["O", 0.3504, 0.1886, 0.9599], ["O", 0.2988, 0.3208, 0.9101], ["O", 0.7677, 0.8298, 0.8295], ["O", 0.0323, 0.2266, 0.8205], ["La", 0.6668, 0.1058, 0.7524], ["O", 0.2631, 0.6018, 0.8984], ["La", 0.3793, 0.2448, 0.8631], ["La", 0.5191, 0.7452, 0.9214], ["Y", 0.5293, 0.0281, 0.8732], ["O", 0.5007, 0.1549, 0.8384], ["O", 0.61, 0.595, 0.9013], ["O", 0.5778, 0.9827, 0.9178], ["La", 0.7941, 0.4196, 0.8653], ["O", 0.8524, 0.3433, 0.691], ["O", 0.8607, 0.9882, 0.7712], ["O", 0.9934, 0.521, 0.6419], ["La", 0.0311, 0.8192, 0.7295], ["Y", 0.3162, 0.9931, 0.8073], ["O", 0.3518, 0.4697, 0.8556], ["O", 0.3979, 0.3414, 0.7062], ["Y", 0.9011, 0.6546, 0.8036], ["Y", 0.0816, 0.8611, 0.8597], ["O", 0.2022, 0.473, 0.7723], ["La", 0.7835, 0.4958, 0.6633], ["La", 0.1731, 0.0726, 0.9261], ["O", 0.9929, 0.0046, 0.6421], ["O", 0.0732, 0.8446, 0.906], ["La", 0.4914, 0.0849, 0.9452], ["Y", 0.673, 0.7976, 0.7873], ["La", 0.8599, 0.0783, 0.9374], ["Y", 0.2112, 0.433, 0.9384], ["Y", 0.2598, 0.3816, 0.7345], ["Y", 0.5086, 0.394, 0.9304], ["Y", 0.9464, 0.1055, 0.7296], ["Y", 0.1602, 0.1271, 0.6711], ["La", 0.8444, 0.0223, 0.8572], ["O", 0.5359, 0.8172, 0.869], ["Y", 0.6023, 0.6415, 0.8538], ["O", 0.2866, 0.0909, 0.6415], ["La", 0.6221, 0.519, 0.7322], ["O", 0.5424, 0.8463, 0.7576], ["O", 0.776, 0.1921, 0.9639], ["O", 0.6724, 0.3346, 0.7448], ["O", 0.1004, 0.2812, 0.7013], ["O", 0.0059, 0.2962, 0.9122], ["O", 0.8718, 0.1934, 0.6411], ["O", 0.9014, 0.2717, 0.7558], ["O", 0.4595, 0.5102, 0.9596], ["O", 0.6286, 0.3297, 0.9629], ["O", 0.8864, 0.6626, 0.8512], ["La", 0.4084, 0.5231, 0.668], ["O", 0.1029, 0.255, 0.9644], ["O", 0.0171, 0.5919, 0.7722], ["O", 0.4665, 0.9724, 0.6403], ["O", 0.6343, 0.6856, 0.6957], ["O", 0.3281, 0.6671, 0.9573], ["O", 0.8442, 0.6136, 0.9605], ["O", 0.2346, 0.8877, 0.9601], ["O", 0.9795, 0.9604, 0.958], ["O", 0.5715, 0.4448, 0.8348], ["O", 0.656, 0.2897, 0.6413], ["Y", 0.9034, 0.4542, 0.7316], ["O", 0.2356, 0.91, 0.761], ["La", 0.1483, 0.6974, 0.9278], ["Y", 0.8148, 0.8403, 0.6664], ["O", 0.7382, 0.0257, 0.7103], ["O", 0.8631, 0.7059, 0.6408], ["O", 0.071, 0.8837, 0.8111], ["O", 0.3803, 0.0801, 0.9016], ["Y", 0.3226, 0.6771, 0.8518], ["La", 0.2621, 0.7034, 0.7529], ["La", 0.2819, 0.8579, 0.6699], ["O", 0.7507, 0.6595, 0.7734], ["O", 0.1963, 0.3301, 0.6437], ["O", 0.8071, 0.4151, 0.8111], ["O", 0.2188, 0.9932, 0.7], ["O", 0.3596, 0.6006, 0.7181], ["La", 0.8422, 0.7365, 0.922], ["O", 0.1549, 0.1552, 0.7527], ["Y", 0.0624, 0.0728, 0.7961], ["O", 0.9268, 0.5483, 0.9057], ["Y", 0.0291, 0.3687, 0.6642], ["Y", 0.55, 0.8139, 0.7121], ["Y", 0.8277, 0.3991, 0.9399], ["O", 0.4755, 0.6681, 0.8146], ["O", 0.1152, 0.0804, 0.8677], ["O", 0.2918, 0.1793, 0.8125], ["O", 0.1099, 0.5063, 0.8379]]}, "definitions": "The barrier for holes is the channel's valence edge less the insulator's, and that for electrons is the insulator's conduction edge less the channel's. By our own rule, the glass's valence edge passes over one filled level for every 20 anions, which in oxides usually puts it 0.2 to 0.7 eV under the highest, and with nitrogen can put it further. Its conduction edge passes over up to as many empty levels that are spread over fewer than ten atoms.", "notes_on_the_results": {"known_limit": "Against 12 measured cases on GaN and SiC, ten of this method's conduction edges were within about 0.8 eV, as often high as low. MgO's was about 3 eV too low, and that of an oxide of Al and Ti 1.5 eV too high. So a change in the barrier for electrons between insulators was no better than predicting none. "}, "run_times": ["r²SCAN and HSE06 on the channel's crystal (4 atoms): 11 s on 16 vCPUs (Intel Xeon).", "melt, quench and vibrations of the glass with PET-MAD, 6 runs (95 atoms): 1,310 to 1,797 s each on 4 vCPUs (AMD EPYC).", "r²SCAN relaxation of the glass in the DFT code, 6 runs (95 atoms): 314 to 618 s each on 16 vCPUs (AMD EPYC, Intel Xeon).", "levels of the glass in the DFT code, once with HSE06 and twice with dielectric-dependent PBE0, 6 runs (95 atoms): 247 to 301 s each on 16 vCPUs (AMD EPYC).", "melt and quench of the insulator on the channel with PET-MAD, 10 runs (277 atoms): 703 to 1,420 s each on 16 vCPUs (AMD EPYC, Intel Xeon).", "r²SCAN relaxation of the stack in the DFT code, 10 runs (367 atoms): 525 to 2,185 s each on 16 vCPUs (AMD EPYC, Intel Xeon)."]}